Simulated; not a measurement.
{"material": "PtGa₂ on InAlAs₂(110)", "family": "semiconductors under one contact", "design": {"semiconductor": "InAlAs2", "face": "(110)", "contact": "PtGa2"}, "name": "PtGa₂ on InAlAs₂(110)", "semiconductor": "InAlAs2", "semiconductor_face": "(110)", "contact": "PtGa2", "contact_structure": "fluorite type", "contact_space_group": "Fm-3m", "spin": "none, so any magnetic order is left out", "terminating_element": null, "segregated_element": null, "method": "Periodic cells of alternating semiconductor and contact, each with two interfaces and its own orientation of the contact, which takes the strain. The learned potential PET-MAD chose each cell's endings and arrangement. Our DFT code then relaxed all but the semiconductor's middle in r²SCAN (PAW, 480 eV). A barrier joins r²SCAN's Fermi level to the bulk's HSE06 band edges through the electrostatic potential in that middle, with spin–orbit coupling in the valence edge. It and the interface energy are means of the cell's two interfaces. The interface energy is against the bulk semiconductor and the strained contact, whose strain energy is the learned potential's, at the chemical potentials given, which are in the middle of any range that is left free, and against the pure element for any added atoms. That with no reservoir has each cell at the potentials that favour it least, of those that the two crystals allow with the difference between the two mixed elements held as given. A relaxation has settled once its forces are under 0.12 eV/Å and the next step promises under 0.03 eV, or once they are under 0.35 eV/Å and two steps have gained under 0.03 eV.", "check_against_measurements": {"summary": "The calculated electron barriers were compared with 84 published values, for cleanly laid metals and a few silicides on 16 semiconductors, and their difference between two semiconductors under one contact was 0.42 eV off (root mean square), or 0.38 eV without two partly finished cases. Diamond, SiC, GaN and ZnO were then set aside, as their barriers had been 0.6 to 1.2 eV off in separate checks of changing the contact, and on the other eleven it was 0.30 eV off, against 0.58 eV for predicting none, with barriers that were 0.16 eV too low on average, and nearly 0.4 eV on ZnS, ZnTe and CdTe. The difference between two contacts on one III–V crystal was worse than predicting none, and so was that between two nitrides or other such compounds on Si or Ge. On Ge, counting a later comparison, six of the seven contacts that were calculated under 0.35 eV measure 0.49 to 0.60. The ordered alloys, InAs, GaSb, AlSb, AlP, BP, BAs, BeTe, CdSe, the polar faces of CdS, compound contacts on any of these but Si and Ge, hole barriers, interface energies and the effect of changing the face are unchecked.", "properties": {"electron barrier": {"bar": "missed, with an error in a change of 0.42 eV, against a bar of 0.40 and 1.50 for predicting no change, once two partly finished cases are counted", "least_change_taken_as_resolved": "0.45 eV"}}, "failed": {"a barrier's change between two contacts on one III–V crystal": "an error in a change of 0.22 eV, against a bar of 0.40 and 0.17 for predicting no change", "a barrier's change between two nitrides or other such compounds on Si or Ge": "an error in a change of 0.36 eV, against a bar of 0.40 and 0.26 for predicting no change"}}, "notes": ["arsenic's chemical potential is against its layers as r²SCAN relaxed them, which lie much further apart than in grey arsenic", "every interface is clean and at 0 K; the search lets the outer 3 to 4 Å of each crystal mix, which for a reactive metal can take up most or all of the contact, as that may be only 11 Å thick", "the search is short and can miss the lowest arrangement, and the barriers have no image lowering or band bending", "the k-mesh is shifted to leave out the zone's centre, so states at a band's very edge aren't sampled; a negative barrier means that the Fermi level lies in the band, and its size is rough", "VASP supplied the band edges' small steps from the k-mesh to the true extrema, and the spin–orbit shift", "the two mixed elements' chemical potentials differ as the energies of formation of InAs and AlAs do, or as nearly as the contact allows", "InAlAs₂ is an ordered crystal, which stands for the alloy with equal parts"], "electron_barrier_eV": 0.59, "hole_barrier_eV": 0.77, "hse06_band_gap_eV": 1.36, "interface_energy_J_per_m2": 0.73, "interface_energy_with_no_reservoir_J_per_m2": 0.83, "values_are": "means over the cells", "cells_without_a_result": 0, "barrier_standard_error_eV": 0.08, "barrier_standard_error_is": "from the 0.14 eV by which such a contact's cells usually scatter", "chemical_potentials_against_the_elements_eV": {"In": -0.37, "Al": -0.85, "As": -0.37, "Pt": -0.95, "Ga": -0.47}, "cells": [{"contact_face": "(110)", "contact_strains_percent": [-0.6, -1.0], "area_angstrom2": 49.0, "formula": "Al12As26Ga28In14Pt14", "electron_barrier_eV": 0.61, "hole_barrier_eV": 0.75, "interface_energy_J_per_m2": 0.52, "k_mesh": [4, 4, 1], "largest_force_eV_per_angstrom": 0.06, "relaxation_settled": true, "thickest_mixed_layer_angstrom": 0.0, "contact_atoms": 42, "contact_atoms_over_3.6_angstrom_from_the_semiconductors": 30, "structure_from_the_learned_potential": {"lattice_angstrom": [[4.156, 5.901, 0.0], [-4.156, 5.901, 0.0], [-0.019, 0.006, 42.217]], "species": ["Ga", "Ga", "Pt", "Pt", "Ga", "Ga", "Ga", "Ga", "Pt", "Pt", "Ga", "Ga", "In", "In", "As", "As", "Al", "Al", "As", "As", "As", "As", "In", "In", "Al", "Al", "As", "As", "As", "As", "In", "In", "Al", "As", "Al", "As", "As", "As", "In", "In", "Al", "As", "Al", "As", "As", "As", "In", "In", "Al", "As", "Al", "As", "As", "As", "In", "In", "Al", "Al", "As", "As", "As", "As", "In", "In", "Ga", "Ga", "Pt", "Pt", "Ga", "Ga", "Pt", "Pt", "Ga", "Ga", "Ga", "Ga", "Ga", "Ga", "Ga", "Ga", "Pt", "Pt", "Ga", "Ga", "Ga", "Ga", "Pt", "Pt", "Ga", "Ga", "Ga", "Ga", "Pt", "Pt"], "cartesian_positions_angstrom": [[2.09, 8.621, -18.005], [-2.066, 8.621, -18.005], [0.01, 10.096, -17.834], [0.01, 4.195, -17.834], [-2.067, 5.702, -17.828], [2.088, 5.702, -17.828], [0.011, 8.6, -15.86], [0.011, 2.698, -15.86], [2.088, 7.258, -15.824], [-2.068, 7.258, -15.824], [0.013, 11.633, -15.707], [0.013, 5.732, -15.707], [-2.065, 8.801, -13.569], [2.09, 8.801, -13.569], [0.014, 10.466, -13.474], [0.014, 4.565, -13.474], [0.006, 5.908, -11.403], [0.006, 11.81, -11.403], [-2.071, 7.248, -11.45], [2.085, 7.248, -11.45], [0.006, 4.549, -9.341], [0.006, 10.45, -9.341], [-2.073, 8.85, -9.358], [2.083, 8.85, -9.358], [0.002, 11.803, -7.264], [0.002, 5.902, -7.264], [-2.075, 7.247, -7.279], [2.081, 7.247, -7.279], [0.0, 10.455, -5.194], [0.0, 4.554, -5.194], [2.078, 2.951, -5.194], [2.078, 8.852, -5.194], [4.156, 5.901, -3.117], [-2.078, 7.249, -3.117], [0.0, 5.901, -3.117], [2.078, 7.249, -3.117], [0.0, 10.455, -1.039], [0.0, 4.554, -1.039], [2.078, 2.951, -1.039], [2.078, 8.852, -1.039], [4.156, 5.901, 1.039], [-2.078, 7.249, 1.039], [0.0, 5.901, 1.039], [2.078, 7.249, 1.039], [0.0, 10.455, 3.117], [0.0, 4.554, 3.117], [2.078, 2.951, 3.117], [2.078, 8.852, 3.117], [4.156, 5.901, 5.194], [-2.078, 7.249, 5.194], [0.0, 5.901, 5.194], [2.078, 7.249, 5.194], [-0.003, 4.544, 7.266], [-0.003, 10.446, 7.266], [-2.082, 8.845, 7.28], [2.074, 8.845, 7.28], [-0.005, 5.903, 9.326], [-0.005, 11.804, 9.326], [-2.083, 7.243, 9.372], [2.073, 7.243, 9.372], [-0.006, 4.557, 11.397], [-0.006, 10.458, 11.397], [-2.084, 8.793, 11.492], [2.071, 8.793, 11.492], [-0.001, 11.618, 13.625], [-0.001, 5.717, 13.625], [-2.082, 7.243, 13.742], [2.074, 7.243, 13.742], [-0.004, 8.585, 13.788], [-0.004, 2.683, 13.788], [-0.005, 10.09, 15.758], [-0.005, 4.189, 15.758], [-2.082, 5.695, 15.751], [2.074, 5.695, 15.751], [-2.081, 8.614, 15.919], [2.075, 8.614, 15.919], [-0.004, 5.579, 17.928], [-0.004, 11.48, 17.928], [-0.005, 8.61, 17.918], [-0.005, 2.709, 17.918], [2.071, 7.08, 17.95], [-2.085, 7.08, 17.95], [2.072, 8.53, 20.066], [-2.084, 8.53, 20.066], [-2.085, 5.624, 20.07], [2.071, 5.624, 20.07], [-0.009, 4.118, 20.07], [-0.009, 10.019, 20.07], [-0.007, 5.585, 22.207], [-0.007, 11.486, 22.207], [-0.008, 8.616, 22.222], [-0.008, 2.714, 22.222], [2.068, 7.086, 22.187], [-2.088, 7.086, 22.187]]}, "structure_relaxed_in_r2scan": {"lattice_angstrom": [[4.156, 5.901, 0.0], [-4.156, 5.901, 0.0], [-0.02, -0.027, 42.174]], "species": ["Ga", "Ga", "Pt", "Pt", "Ga", "Ga", "Ga", "Ga", "Pt", "Pt", "Ga", "Ga", "In", "In", "As", "As", "Al", "Al", "As", "As", "As", "As", "In", "In", "Al", "Al", "As", "As", "As", "As", "In", "In", "Al", "As", "Al", "As", "As", "As", "In", "In", "Al", "As", "Al", "As", "As", "As", "In", "In", "Al", "As", "Al", "As", "As", "As", "In", "In", "Al", "Al", "As", "As", "As", "As", "In", "In", "Ga", "Ga", "Pt", "Pt", "Ga", "Ga", "Pt", "Pt", "Ga", "Ga", "Ga", "Ga", "Ga", "Ga", "Ga", "Ga", "Pt", "Pt", "Ga", "Ga", "Ga", "Ga", "Pt", "Pt", "Ga", "Ga", "Ga", "Ga", "Pt", "Pt"], "cartesian_positions_angstrom": [[2.088, 8.6, -17.978], [-2.068, 8.6, -17.978], [0.01, 10.069, -17.827], [0.01, 4.167, -17.827], [-2.068, 5.686, -17.814], [2.088, 5.686, -17.814], [0.01, 8.568, -15.836], [0.01, 2.667, -15.836], [2.088, 7.229, -15.81], [-2.068, 7.229, -15.81], [0.01, 11.614, -15.727], [0.01, 5.713, -15.727], [-2.068, 8.808, -13.579], [2.087, 8.808, -13.579], [0.009, 10.482, -13.479], [0.009, 4.581, -13.479], [0.006, 5.927, -11.41], [0.006, 11.828, -11.409], [-2.071, 7.264, -11.45], [2.084, 7.264, -11.45], [0.005, 4.564, -9.346], [0.004, 10.465, -9.346], [-2.073, 8.86, -9.366], [2.082, 8.86, -9.366], [0.003, 11.808, -7.269], [0.003, 5.907, -7.269], [-2.075, 7.26, -7.279], [2.08, 7.26, -7.279], [0.0, 10.455, -5.194], [0.0, 4.554, -5.194], [2.078, 2.951, -5.194], [2.078, 8.852, -5.194], [4.156, 5.901, -3.117], [-2.078, 7.249, -3.117], [0.0, 5.901, -3.117], [2.078, 7.249, -3.117], [0.0, 10.455, -1.039], [0.0, 4.554, -1.039], [2.078, 2.951, -1.039], [2.078, 8.852, -1.039], [4.156, 5.901, 1.039], [-2.078, 7.249, 1.039], [0.0, 5.901, 1.039], [2.078, 7.249, 1.039], [0.0, 10.455, 3.117], [0.0, 4.554, 3.117], [2.078, 2.951, 3.117], [2.078, 8.852, 3.117], [4.156, 5.901, 5.194], [-2.078, 7.249, 5.194], [0.0, 5.901, 5.194], [2.078, 7.249, 5.194], [-0.002, 4.555, 7.269], [-0.002, 10.456, 7.269], [-2.08, 8.848, 7.284], [2.075, 8.848, 7.284], [-0.004, 5.917, 9.334], [-0.004, 11.818, 9.334], [-2.081, 7.254, 9.372], [2.074, 7.254, 9.372], [-0.005, 4.569, 11.404], [-0.005, 10.471, 11.404], [-2.082, 8.796, 11.503], [2.073, 8.796, 11.503], [-0.004, 11.602, 13.652], [-0.004, 5.7, 13.652], [-2.082, 7.218, 13.737], [2.073, 7.218, 13.737], [-0.005, 8.556, 13.764], [-0.005, 2.655, 13.764], [-0.004, 10.055, 15.755], [-0.004, 4.154, 15.755], [-2.082, 5.673, 15.74], [2.073, 5.673, 15.74], [-2.082, 8.585, 15.909], [2.073, 8.585, 15.909], [-0.005, 5.586, 17.882], [-0.005, 11.488, 17.882], [-0.005, 8.618, 17.922], [-0.005, 2.717, 17.922], [2.073, 7.083, 17.944], [-2.083, 7.083, 17.944], [2.071, 8.537, 20.055], [-2.085, 8.537, 20.055], [-2.085, 5.631, 20.051], [2.071, 5.631, 20.051], [-0.007, 4.161, 20.053], [-0.007, 10.063, 20.053], [-0.009, 5.581, 22.225], [-0.009, 11.482, 22.225], [-0.009, 8.613, 22.182], [-0.009, 2.711, 22.182], [2.069, 7.077, 22.162], [-2.086, 7.077, 22.162]]}}, {"contact_face": "(110)", "contact_strains_percent": [-0.6, -1.0], "area_angstrom2": 73.6, "formula": "Al18As39Ga42In21Pt21", "electron_barrier_eV": 0.59, "hole_barrier_eV": 0.77, "interface_energy_J_per_m2": 0.8, "k_mesh": [4, 4, 1], "largest_force_eV_per_angstrom": 0.097, "relaxation_settled": true, "thickest_mixed_layer_angstrom": 0.0, "contact_atoms": 63, "contact_atoms_over_3.6_angstrom_from_the_semiconductors": 45, "structure_from_the_learned_potential": {"lattice_angstrom": [[4.156, 5.901, 0.0], [-8.311, 5.901, 0.0], [-1.462, 3.977, 42.406]], "species": ["Pt", "Ga", "Ga", "Pt", "Ga", "Ga", "Ga", "Ga", "Pt", "Ga", "Pt", "Ga", "Ga", "Pt", "Ga", "Ga", "Pt", "Ga", "As", "As", "In", "In", "As", "In", "Al", "Al", "As", "As", "Al", "As", "As", "As", "As", "In", "In", "In", "Al", "Al", "Al", "As", "As", "As", "As", "As", "As", "In", "In", "In", "Al", "As", "Al", "As", "Al", "As", "As", "As", "As", "In", "In", "In", "Al", "As", "Al", "As", "Al", "As", "As", "As", "As", "In", "In", "In", "Al", "As", "Al", "As", "Al", "As", "As", "As", "As", "In", "In", "In", "Al", "Al", "As", "Al", "As", "As", "As", "In", "In", "As", "As", "In", "Ga", "Pt", "Ga", "Ga", "Pt", "Ga", "Ga", "Pt", "Ga", "Pt", "Ga", "Ga", "Pt", "Ga", "Ga", "Ga", "Ga", "Pt", "Ga", "Ga", "Ga", "Ga", "Ga", "Ga", "Pt", "Pt", "Pt", "Ga", "Ga", "Ga", "Ga", "Ga", "Ga", "Pt", "Pt", "Pt", "Ga", "Ga", "Ga", "Ga", "Ga", "Ga", "Pt", "Pt", "Pt"], "cartesian_positions_angstrom": [[-1.66, 2.572, -18.153], [-5.074, 8.031, -18.068], [0.497, 1.149, -18.045], [-4.369, 10.504, -17.962], [-3.733, 4.048, -17.907], [-0.911, 5.034, -17.977], [-2.298, 8.993, -17.924], [1.745, 6.022, -17.97], [-3.055, 6.497, -17.776], [-0.274, 2.982, -16.046], [-6.414, 7.597, -15.949], [1.221, 7.896, -15.972], [2.546, 4.16, -15.959], [-0.953, 9.446, -15.836], [-2.996, 11.092, -15.846], [-1.56, 7.011, -15.835], [0.409, 5.48, -15.801], [-4.411, 6.12, -15.617], [-4.018, 4.653, -13.556], [-4.18, 10.472, -13.562], [-2.104, 8.867, -13.471], [-1.924, 2.996, -13.594], [0.177, 4.604, -13.441], [-6.214, 8.642, -13.472], [-4.202, 11.785, -11.462], [-4.165, 5.869, -11.398], [2.094, 7.307, -11.491], [-2.08, 7.232, -11.444], [0.038, 5.948, -11.41], [-6.243, 7.166, -11.356], [-4.169, 10.451, -9.368], [-4.137, 4.525, -9.334], [0.019, 4.581, -9.344], [-2.087, 8.859, -9.36], [-2.038, 2.956, -9.369], [-6.24, 8.852, -9.328], [-4.16, 11.795, -7.272], [-4.152, 5.898, -7.264], [0.005, 5.911, -7.259], [-2.079, 7.25, -7.283], [2.086, 7.253, -7.286], [-6.235, 7.234, -7.267], [-4.156, 4.554, -5.194], [-4.156, 10.455, -5.194], [0.0, 4.554, -5.194], [-2.078, 8.852, -5.194], [2.078, 2.951, -5.194], [-2.078, 2.951, -5.194], [-4.156, 5.901, -3.117], [-2.078, 7.249, -3.117], [4.156, 5.901, -3.117], [-6.233, 7.249, -3.117], [0.0, 5.901, -3.117], [2.078, 7.249, -3.117], [-4.156, 4.554, -1.039], [-4.156, 10.455, -1.039], [0.0, 4.554, -1.039], [-2.078, 8.852, -1.039], [2.078, 2.951, -1.039], [-2.078, 2.951, -1.039], [-4.156, 5.901, 1.039], [-2.078, 7.249, 1.039], [4.156, 5.901, 1.039], [-6.233, 7.249, 1.039], [0.0, 5.901, 1.039], [2.078, 7.249, 1.039], [-4.156, 4.554, 3.117], [-4.156, 10.455, 3.117], [0.0, 4.554, 3.117], [-2.078, 8.852, 3.117], [-6.233, 8.852, 3.117], [-2.078, 2.951, 3.117], [-4.156, 5.901, 5.194], [-2.078, 7.249, 5.194], [4.156, 5.901, 5.194], [-6.233, 7.249, 5.194], [0.0, 5.901, 5.194], [2.078, 7.249, 5.194], [-4.142, 4.524, 7.257], [0.006, 4.572, 7.271], [-4.17, 10.456, 7.291], [-6.242, 8.859, 7.258], [-2.093, 8.858, 7.271], [-2.05, 2.945, 7.28], [0.025, 5.944, 9.332], [-4.173, 5.874, 9.316], [-6.249, 7.171, 9.284], [-4.206, 11.786, 9.39], [-2.089, 7.235, 9.363], [2.084, 7.298, 9.406], [0.177, 4.594, 11.357], [-6.205, 8.64, 11.406], [-2.112, 8.878, 11.383], [-4.188, 10.475, 11.498], [-4.023, 4.645, 11.468], [-1.927, 2.992, 11.502], [-4.42, 6.117, 13.514], [0.409, 5.488, 13.706], [-3.005, 11.097, 13.787], [-1.564, 7.012, 13.75], [-0.964, 9.444, 13.754], [1.214, 7.906, 13.876], [2.539, 4.165, 13.918], [-6.41, 7.6, 13.88], [-0.268, 2.988, 13.953], [-3.087, 6.499, 15.673], [1.743, 6.039, 15.872], [-0.934, 5.053, 15.865], [-4.375, 10.521, 15.926], [-2.326, 8.995, 15.832], [-3.768, 4.043, 15.844], [0.497, 1.163, 15.98], [-5.095, 8.054, 16.013], [-1.665, 2.59, 16.05], [-3.071, 10.991, 18.093], [-0.253, 3.082, 18.107], [-1.733, 7.004, 17.862], [2.546, 4.135, 18.06], [1.089, 8.016, 18.101], [-4.393, 6.005, 17.894], [0.396, 5.557, 18.015], [-1.004, 9.467, 17.985], [-6.446, 7.54, 18.128], [1.786, 6.059, 20.13], [-3.807, 4.077, 20.137], [-5.142, 8.054, 20.25], [-0.974, 5.087, 20.132], [-2.355, 9.002, 20.12], [0.429, 1.159, 20.215], [-3.075, 6.542, 20.023], [-4.43, 10.504, 20.252], [-1.684, 2.626, 20.207], [-1.708, 7.035, 22.181], [-3.154, 10.978, 22.447], [-0.302, 3.125, 22.316], [-4.451, 6.045, 22.159], [2.51, 4.088, 22.383], [1.085, 8.086, 22.324], [-6.532, 7.523, 22.355], [0.416, 5.591, 22.234], [-1.05, 9.513, 22.272]]}, "structure_relaxed_in_r2scan": {"lattice_angstrom": [[4.156, 5.901, 0.0], [-8.311, 5.901, 0.0], [-1.376, 3.988, 42.341]], "species": ["Pt", "Ga", "Ga", "Pt", "Ga", "Ga", "Ga", "Ga", "Pt", "Ga", "Pt", "Ga", "Ga", "Pt", "Ga", "Ga", "Pt", "Ga", "As", "As", "In", "In", "As", "In", "Al", "Al", "As", "As", "Al", "As", "As", "As", "As", "In", "In", "In", "Al", "Al", "Al", "As", "As", "As", "As", "As", "As", "In", "In", "In", "Al", "As", "Al", "As", "Al", "As", "As", "As", "As", "In", "In", "In", "Al", "As", "Al", "As", "Al", "As", "As", "As", "As", "In", "In", "In", "Al", "As", "Al", "As", "Al", "As", "As", "As", "As", "In", "In", "In", "Al", "Al", "As", "Al", "As", "As", "As", "In", "In", "As", "As", "In", "Ga", "Pt", "Ga", "Ga", "Pt", "Ga", "Ga", "Pt", "Ga", "Pt", "Ga", "Ga", "Pt", "Ga", "Ga", "Ga", "Ga", "Pt", "Ga", "Ga", "Ga", "Ga", "Ga", "Ga", "Pt", "Pt", "Pt", "Ga", "Ga", "Ga", "Ga", "Ga", "Ga", "Pt", "Pt", "Pt", "Ga", "Ga", "Ga", "Ga", "Ga", "Ga", "Pt", "Pt", "Pt"], "cartesian_positions_angstrom": [[-1.667, 2.631, -18.146], [-5.083, 8.015, -18.052], [0.427, 1.122, -18.009], [-4.398, 10.47, -17.977], [-3.776, 4.064, -17.898], [-0.938, 5.086, -17.944], [-2.317, 8.967, -17.911], [1.746, 6.049, -17.994], [-3.075, 6.499, -17.804], [-0.261, 3.011, -16.06], [-6.436, 7.564, -15.942], [1.185, 7.925, -15.993], [2.458, 4.142, -16.023], [-0.975, 9.408, -15.841], [-3.003, 11.056, -15.883], [-1.682, 6.99, -15.75], [0.377, 5.531, -15.809], [-4.424, 6.068, -15.654], [-3.986, 4.639, -13.568], [-4.124, 10.488, -13.56], [-2.071, 8.842, -13.442], [-1.894, 2.972, -13.611], [0.202, 4.601, -13.451], [-6.148, 8.673, -13.491], [-4.161, 11.795, -11.464], [-4.15, 5.87, -11.411], [2.121, 7.302, -11.482], [-2.06, 7.22, -11.403], [0.054, 5.948, -11.417], [-6.209, 7.189, -11.367], [-4.15, 10.463, -9.365], [-4.126, 4.531, -9.339], [0.031, 4.579, -9.349], [-2.073, 8.862, -9.35], [-2.03, 2.957, -9.375], [-6.22, 8.861, -9.341], [-4.154, 11.8, -7.277], [-4.148, 5.9, -7.273], [0.013, 5.91, -7.269], [-2.071, 7.254, -7.274], [2.091, 7.262, -7.283], [-6.229, 7.248, -7.27], [-4.156, 4.554, -5.194], [-4.156, 10.455, -5.194], [0.0, 4.554, -5.194], [-2.078, 8.852, -5.194], [2.078, 2.951, -5.194], [-2.078, 2.951, -5.194], [-4.156, 5.901, -3.117], [-2.078, 7.249, -3.117], [4.156, 5.901, -3.117], [-6.233, 7.249, -3.117], [0.0, 5.901, -3.117], [2.078, 7.249, -3.117], [-4.156, 4.554, -1.039], [-4.156, 10.455, -1.039], [0.0, 4.554, -1.039], [-2.078, 8.852, -1.039], [2.078, 2.951, -1.039], [-2.078, 2.951, -1.039], [-4.156, 5.901, 1.039], [-2.078, 7.249, 1.039], [4.156, 5.901, 1.039], [-6.233, 7.249, 1.039], [0.0, 5.901, 1.039], [2.078, 7.249, 1.039], [-4.156, 4.554, 3.117], [-4.156, 10.455, 3.117], [0.0, 4.554, 3.117], [-2.078, 8.852, 3.117], [-6.233, 8.852, 3.117], [-2.078, 2.951, 3.117], [-4.156, 5.901, 5.194], [-2.078, 7.249, 5.194], [4.156, 5.901, 5.194], [-6.233, 7.249, 5.194], [0.0, 5.901, 5.194], [2.078, 7.249, 5.194], [-4.141, 4.529, 7.258], [0.008, 4.57, 7.273], [-4.166, 10.463, 7.287], [-6.237, 8.859, 7.27], [-2.09, 8.861, 7.27], [-2.052, 2.943, 7.288], [0.022, 5.939, 9.344], [-4.172, 5.87, 9.33], [-6.235, 7.184, 9.293], [-4.185, 11.789, 9.395], [-2.085, 7.226, 9.328], [2.092, 7.29, 9.396], [0.163, 4.584, 11.376], [-6.189, 8.65, 11.432], [-2.106, 8.845, 11.37], [-4.172, 10.479, 11.498], [-4.022, 4.647, 11.487], [-1.944, 2.965, 11.518], [-4.433, 6.068, 13.592], [0.369, 5.53, 13.729], [-3.015, 11.061, 13.814], [-1.709, 6.996, 13.676], [-1.0, 9.415, 13.763], [1.158, 7.931, 13.901], [2.459, 4.132, 13.98], [-6.451, 7.565, 13.896], [-0.262, 3.008, 13.964], [-3.077, 6.492, 15.756], [1.761, 6.065, 15.887], [-0.928, 5.098, 15.874], [-4.396, 10.481, 15.938], [-2.34, 8.959, 15.826], [-3.811, 4.074, 15.825], [0.436, 1.138, 15.977], [-5.101, 8.012, 16.006], [-1.688, 2.649, 16.031], [-3.07, 10.966, 18.073], [-0.254, 3.097, 18.069], [-1.719, 7.006, 17.902], [2.538, 4.118, 18.068], [1.075, 8.022, 18.063], [-4.41, 6.015, 17.929], [0.421, 5.563, 18.025], [-1.01, 9.47, 17.973], [-6.489, 7.527, 18.1], [1.808, 6.069, 20.141], [-3.795, 4.075, 20.094], [-5.118, 8.055, 20.177], [-0.966, 5.087, 20.119], [-2.364, 8.996, 20.112], [0.422, 1.166, 20.205], [-3.073, 6.52, 20.042], [-4.42, 10.516, 20.227], [-1.682, 2.638, 20.145], [-1.662, 7.049, 22.135], [-3.102, 11.002, 22.38], [-0.274, 3.11, 22.242], [-4.449, 6.064, 22.186], [2.547, 4.111, 22.34], [1.114, 8.077, 22.269], [-6.487, 7.568, 22.298], [0.43, 5.582, 22.225], [-1.002, 9.517, 22.223]]}}, {"contact_face": "(100)", "contact_strains_percent": [5.0, -0.6], "area_angstrom2": 73.6, "formula": "Al18As39Ga34In21Pt20", "electron_barrier_eV": 0.57, "hole_barrier_eV": 0.79, "interface_energy_J_per_m2": 0.86, "k_mesh": [4, 2, 1], "largest_force_eV_per_angstrom": 0.088, "relaxation_settled": true, "thickest_mixed_layer_angstrom": 0.0, "contact_atoms": 54, "contact_atoms_over_3.6_angstrom_from_the_semiconductors": 31, "structure_from_the_learned_potential": {"lattice_angstrom": [[0.0, 5.901, 0.0], [-12.467, 0.0, 0.0], [-6.228, 0.493, 39.964]], "species": ["Pt", "Pt", "Pt", "Pt", "Ga", "Ga", "Ga", "Ga", "Ga", "Ga", "Ga", "Ga", "Pt", "Pt", "Pt", "Pt", "Ga", "As", "In", "As", "In", "In", "As", "Al", "As", "As", "Al", "As", "Al", "As", "As", "In", "As", "In", "In", "Al", "Al", "Al", "As", "As", "As", "As", "As", "As", "In", "In", "In", "Al", "As", "Al", "As", "Al", "As", "As", "As", "As", "In", "In", "In", "Al", "As", "Al", "As", "Al", "As", "As", "As", "As", "In", "In", "In", "Al", "As", "Al", "As", "Al", "As", "As", "As", "As", "In", "In", "In", "Al", "Al", "As", "As", "As", "Al", "In", "As", "In", "As", "In", "As", "Ga", "Pt", "Pt", "Pt", "Pt", "Ga", "Ga", "Ga", "Ga", "Ga", "Ga", "Ga", "Ga", "Pt", "Pt", "Pt", "Pt", "Ga", "Ga", "Ga", "Ga", "Ga", "Ga", "Ga", "Ga", "Pt", "Pt", "Pt", "Pt", "Ga", "Ga", "Ga", "Ga", "Ga", "Ga", "Ga", "Ga"], "cartesian_positions_angstrom": [[-11.774, 0.412, -18.255], [-8.658, 3.366, -18.187], [-2.467, 3.37, -18.214], [-5.508, 0.4, -18.114], [-0.904, 4.888, -16.853], [-10.189, 4.885, -16.82], [-3.777, 5.015, -16.776], [-7.176, 4.922, -16.715], [-0.834, 1.879, -16.766], [-7.011, 2.004, -16.727], [-10.283, 1.94, -16.728], [-3.929, 1.903, -16.608], [-5.416, 3.607, -15.468], [-11.9, 3.456, -15.377], [-8.655, 0.511, -15.29], [-2.282, 0.509, -15.242], [-10.548, 5.259, -14.126], [-3.804, 4.739, -13.87], [-6.903, 2.125, -13.843], [-0.506, 5.217, -13.746], [-1.935, 2.785, -13.75], [-10.07, 2.374, -13.73], [-8.252, 4.602, -13.392], [-4.089, 5.874, -11.6], [-6.212, 1.27, -11.471], [-2.087, 1.458, -11.448], [-0.061, 5.971, -11.358], [-10.373, 1.304, -11.35], [-8.289, 5.835, -11.245], [-4.149, 4.608, -9.432], [-0.021, 4.552, -9.342], [-6.17, 2.94, -9.416], [-8.286, 4.479, -9.239], [-10.409, 2.964, -9.318], [-2.115, 2.976, -9.328], [-4.164, 5.892, -7.291], [-0.003, 5.904, -7.263], [-8.294, 5.915, -7.24], [-6.218, 1.362, -7.3], [-2.085, 1.344, -7.276], [-10.391, 1.334, -7.262], [-8.311, 4.554, -5.194], [-4.156, 4.554, -5.194], [0.0, 4.554, -5.194], [-10.389, 2.951, -5.194], [-6.233, 2.951, -5.194], [-2.078, 2.951, -5.194], [-8.311, 0.0, -3.117], [-10.389, 1.348, -3.117], [-4.156, 0.0, -3.117], [-6.233, 1.348, -3.117], [0.0, 0.0, -3.117], [-2.078, 1.348, -3.117], [-8.311, 4.554, -1.039], [-4.156, 4.554, -1.039], [0.0, 4.554, -1.039], [-10.389, 2.951, -1.039], [-6.233, 2.951, -1.039], [-2.078, 2.951, -1.039], [-8.311, 0.0, 1.039], [-10.389, 1.348, 1.039], [-4.156, 0.0, 1.039], [-6.233, 1.348, 1.039], [0.0, 0.0, 1.039], [-2.078, 1.348, 1.039], [-8.311, 4.554, 3.117], [-4.156, 4.554, 3.117], [0.0, 4.554, 3.117], [-10.389, 2.951, 3.117], [-6.233, 2.951, 3.117], [-2.078, 2.951, 3.117], [-8.311, 0.0, 5.194], [-10.389, 1.348, 5.194], [-4.156, 0.0, 5.194], [-6.233, 1.348, 5.194], [0.0, 0.0, 5.194], [-2.078, 1.348, 5.194], [-8.293, 4.492, 7.205], [-0.03, 4.542, 7.268], [-4.161, 4.609, 7.332], [-10.412, 2.965, 7.244], [-2.134, 2.964, 7.267], [-6.173, 2.931, 7.314], [-8.218, 5.888, 9.196], [-0.063, 5.956, 9.286], [-2.093, 1.422, 9.378], [-10.376, 1.324, 9.345], [-6.179, 1.329, 9.419], [-4.099, 5.842, 9.514], [-10.534, 3.574, 10.884], [-8.233, 4.686, 11.335], [-7.155, 2.215, 11.714], [-3.786, 4.649, 11.744], [-1.974, 2.666, 11.727], [-0.248, 5.293, 11.745], [-10.884, 1.04, 12.171], [-11.982, 3.244, 13.117], [-2.338, 0.346, 13.18], [-8.676, 0.405, 13.201], [-5.382, 3.472, 13.317], [-10.294, 4.786, 14.498], [-3.886, 1.851, 14.542], [-7.061, 4.896, 14.565], [-7.047, 1.957, 14.583], [-10.191, 1.948, 14.626], [-0.91, 1.8, 14.656], [-0.809, 4.783, 14.702], [-3.87, 4.937, 14.708], [-5.508, 0.454, 16.042], [-8.652, 3.448, 16.019], [-2.43, 3.365, 16.103], [-11.737, 0.404, 16.071], [-10.289, 2.039, 17.468], [-7.158, 4.981, 17.465], [-4.065, 2.007, 17.504], [-0.942, 4.967, 17.52], [-7.027, 2.034, 17.451], [-3.896, 4.978, 17.53], [-0.744, 2.007, 17.501], [-10.104, 4.967, 17.483], [-11.76, 3.598, 18.928], [-8.655, 0.659, 18.899], [-5.544, 3.567, 18.924], [-2.393, 0.648, 18.939], [-10.334, 5.228, 20.315], [-7.236, 2.263, 20.344], [-4.078, 5.185, 20.327], [-0.927, 2.24, 20.388], [-6.998, 5.198, 20.295], [-3.838, 2.255, 20.35], [-0.736, 5.206, 20.377], [-10.124, 2.236, 20.366]]}, "structure_relaxed_in_r2scan": {"lattice_angstrom": [[0.0, 5.901, 0.0], [-12.467, 0.0, 0.0], [-6.244, 0.581, 39.889]], "species": ["Pt", "Pt", "Pt", "Pt", "Ga", "Ga", "Ga", "Ga", "Ga", "Ga", "Ga", "Ga", "Pt", "Pt", "Pt", "Pt", "Ga", "As", "In", "As", "In", "In", "As", "Al", "As", "As", "Al", "As", "Al", "As", "As", "In", "As", "In", "In", "Al", "Al", "Al", "As", "As", "As", "As", "As", "As", "In", "In", "In", "Al", "As", "Al", "As", "Al", "As", "As", "As", "As", "In", "In", "In", "Al", "As", "Al", "As", "Al", "As", "As", "As", "As", "In", "In", "In", "Al", "As", "Al", "As", "Al", "As", "As", "As", "As", "In", "In", "In", "Al", "Al", "As", "As", "As", "Al", "In", "As", "In", "As", "In", "As", "Ga", "Pt", "Pt", "Pt", "Pt", "Ga", "Ga", "Ga", "Ga", "Ga", "Ga", "Ga", "Ga", "Pt", "Pt", "Pt", "Pt", "Ga", "Ga", "Ga", "Ga", "Ga", "Ga", "Ga", "Ga", "Pt", "Pt", "Pt", "Pt", "Ga", "Ga", "Ga", "Ga", "Ga", "Ga", "Ga", "Ga"], "cartesian_positions_angstrom": [[-11.756, 0.378, -18.222], [-8.612, 3.324, -18.145], [-2.463, 3.364, -18.265], [-5.501, 0.394, -18.111], [-0.919, 4.851, -16.878], [-10.155, 4.852, -16.824], [-3.75, 4.998, -16.791], [-7.144, 4.909, -16.698], [-0.82, 1.873, -16.785], [-6.96, 1.96, -16.684], [-10.297, 1.932, -16.714], [-3.89, 1.876, -16.658], [-5.356, 3.574, -15.472], [-11.938, 3.411, -15.37], [-8.637, 0.53, -15.297], [-2.243, 0.488, -15.276], [-10.527, 5.203, -14.201], [-3.782, 4.77, -13.884], [-6.93, 2.186, -13.841], [-0.461, 5.224, -13.732], [-1.912, 2.782, -13.792], [-10.063, 2.338, -13.724], [-8.291, 4.602, -13.339], [-4.113, 5.879, -11.613], [-6.244, 1.285, -11.472], [-2.105, 1.46, -11.46], [-0.073, 5.978, -11.356], [-10.4, 1.331, -11.31], [-8.333, 5.858, -11.233], [-4.16, 4.619, -9.435], [-0.037, 4.566, -9.334], [-6.181, 2.953, -9.425], [-8.292, 4.494, -9.229], [-10.418, 2.996, -9.308], [-2.125, 2.982, -9.347], [-4.166, 5.901, -7.294], [-0.014, 5.916, -7.263], [-8.297, 5.926, -7.239], [-6.221, 1.376, -7.303], [-2.094, 1.36, -7.278], [-10.397, 1.348, -7.265], [-8.311, 4.554, -5.194], [-4.156, 4.554, -5.194], [0.0, 4.554, -5.194], [-10.389, 2.951, -5.194], [-6.233, 2.951, -5.194], [-2.078, 2.951, -5.194], [-8.311, 0.0, -3.117], [-10.389, 1.348, -3.117], [-4.156, 0.0, -3.117], [-6.233, 1.348, -3.117], [0.0, 0.0, -3.117], [-2.078, 1.348, -3.117], [-8.311, 4.554, -1.039], [-4.156, 4.554, -1.039], [0.0, 4.554, -1.039], [-10.389, 2.951, -1.039], [-6.233, 2.951, -1.039], [-2.078, 2.951, -1.039], [-8.311, 0.0, 1.039], [-10.389, 1.348, 1.039], [-4.156, 0.0, 1.039], [-6.233, 1.348, 1.039], [0.0, 0.0, 1.039], [-2.078, 1.348, 1.039], [-8.311, 4.554, 3.117], [-4.156, 4.554, 3.117], [0.0, 4.554, 3.117], [-10.389, 2.951, 3.117], [-6.233, 2.951, 3.117], [-2.078, 2.951, 3.117], [-8.311, 0.0, 5.194], [-10.389, 1.348, 5.194], [-4.156, 0.0, 5.194], [-6.233, 1.348, 5.194], [0.0, 0.0, 5.194], [-2.078, 1.348, 5.194], [-8.305, 4.496, 7.207], [-0.034, 4.538, 7.266], [-4.168, 4.603, 7.33], [-10.415, 2.964, 7.236], [-2.137, 2.954, 7.282], [-6.189, 2.931, 7.322], [-8.256, 5.881, 9.218], [-0.059, 5.941, 9.298], [-2.102, 1.401, 9.385], [-10.392, 1.334, 9.31], [-6.209, 1.321, 9.414], [-4.122, 5.83, 9.524], [-10.534, 3.516, 10.918], [-8.247, 4.667, 11.338], [-7.134, 2.222, 11.73], [-3.785, 4.648, 11.755], [-1.956, 2.653, 11.755], [-0.221, 5.227, 11.728], [-10.918, 1.009, 12.256], [-11.978, 3.185, 13.188], [-2.307, 0.304, 13.213], [-8.667, 0.39, 13.217], [-5.348, 3.431, 13.333], [-10.305, 4.773, 14.541], [-3.853, 1.831, 14.586], [-7.034, 4.877, 14.574], [-7.068, 1.93, 14.554], [-10.149, 1.933, 14.646], [-0.947, 1.798, 14.691], [-0.782, 4.774, 14.741], [-3.864, 4.926, 14.704], [-5.508, 0.454, 16.019], [-8.616, 3.436, 15.999], [-2.438, 3.369, 16.119], [-11.728, 0.418, 16.083], [-10.3, 2.071, 17.437], [-7.154, 4.992, 17.466], [-4.084, 2.006, 17.512], [-0.974, 5.004, 17.517], [-7.004, 2.035, 17.422], [-3.876, 5.009, 17.52], [-0.737, 2.019, 17.498], [-10.062, 4.969, 17.441], [-11.758, 3.65, 18.871], [-8.666, 0.662, 18.869], [-5.525, 3.583, 18.893], [-2.402, 0.685, 18.952], [-10.396, 5.284, 20.268], [-7.25, 2.289, 20.297], [-4.096, 5.212, 20.303], [-0.937, 2.296, 20.346], [-6.95, 5.233, 20.246], [-3.82, 2.301, 20.351], [-0.721, 5.231, 20.347], [-10.108, 2.266, 20.285]]}}], "notes_on_the_results": {"notes": ["the search could add or remove atoms at the chemical potentials given, as if from a reservoir, and the interface energy includes what that gained; had the two crystals been their only source, with pure elements left over or the alloy's proportions shifted, the same cells would give 0.83 J/m², or less if those elements reacted in turn"]}, "run_times": ["structure search with the learned potential PET-MAD, 3 runs (94 to 141 atoms): 434 to 687 s each on 16 vCPUs (AMD EPYC).", "r²SCAN relaxation in our DFT code, 3 runs (94 to 141 atoms): 81 to 199 s each on 16 vCPUs (AMD EPYC).", "r²SCAN single point in our DFT code (94 atoms): 921 s on 16 vCPUs (Intel Xeon).", "r²SCAN single point in our DFT code (141 atoms): 181 s on 60 vCPUs (AMD EPYC).", "r²SCAN single point in our DFT code (132 atoms): 245 s on 16 vCPUs (Intel Xeon)."]}